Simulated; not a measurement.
{"formula": "CoPd2Se2", "space_group": "Ibam", "property": "electron–phonon coupling and superconductivity", "method": {"name": "An attempt at harmonic phonons and their coupling to the electrons by linear response in r²SCAN, without spin–orbit coupling, and then at the isotropic Eliashberg equations, with an assumed μ* of 0.13, the conventional value (arXiv:cond-mat/9604124), which we take at the phonons' root mean square energy", "program": "dft", "known_error": "In our tests on 39 superconductors it gave 0.3 to 5.5 times the measured transition temperature, and typically 1.3 times, on 20 its λ was typically 1.5 times the value inferred from experiment, and a few metals that hardly superconduct, or don't, got transitions of up to 12 K."}, "notes": ["With an eighth of the points on the mesh for the Fermi surface, λ comes out within 1%. The full mesh's density of states is within 3% of the converged one. The phonons' own mesh wasn't refined. At q = (0, 0.5, 0.5) and q = (0.5, 0, 0.5) in the reciprocal axes of the cell that is given, where a distortion would double the primitive cell, the phonons are merely interpolated, so an instability there could be missed.", "The remaining notes are on the crystal's structure and ground state.", "r²SCAN can give a metal moments that are too large, or that the real one lacks, and can choose the wrong order.", "r²SCAN puts the magnetic metals Cr, Fe and Co too low in energy beside many of their compounds, so this crystal's energy above the hull may be too high."], "caution": "Some of these results are doubtful; see the notes after them.", "values": {"electron_phonon_coupling_lambda": null, "superconducting_temperature_K": null}, "structure": {"cell": {"a": 6.036, "b": 10.611, "c": 5}, "sites": [["Co", "4a", 0, 0, 0.25], ["Pd", "8j", 0.122, 0.3868, 0], ["Se", "8j", 0.2122, 0.141, 0]], "relaxed_in": "r²SCAN", "starting_structure": "a calculated one from the Materials Project"}, "ground_state": {"method": "r²SCAN", "program": "dft", "energy_above_hull_meV_per_atom": 62, "magnetic_order": "antiferromagnetic"}, "notes_on_the_results": {"notes": ["No value is given. The ground state has moments, which a run in PBEsol didn't keep, and this calculation is of the crystal without them.", "The run's numbers follow all the same. They may be far off.", "The DFT code relaxed the crystal again in r²SCAN, where its volume is 1.0% smaller. Linear response gave its harmonic phonons and their coupling to the electrons, on a mesh that stands for a supercell 12 Å wide. The electrons' smearing of 0.4 eV, with which the phonons were calculated, can hide a weak charge-density wave. For the sums over the Fermi surface, the phonons and their coupling were interpolated onto a much denser mesh.", "Coupling: λ = 0.26, with 0.48 states per eV per atom at r²SCAN's Fermi level. The phonons that couple have a logarithmic mean of 14.0 meV and a root mean square of 17.5 meV, so λ⟨ω²⟩ = 81 meV². That product goes inversely as the mass of the atoms that move, so it weighs light atoms most, and compares the strength of scattering only between crystals of like masses. The highest phonon is 41.9 meV.", "Phonons under 13.5 meV give half of λ. By wavevector, the 40% of the zone that couples most strongly gives half. The three lowest of the 30 branches give 17%. By the atoms that move, Co gives 0.04, Pd gives 0.13 and Se gives 0.10.", "Transition: the isotropic Eliashberg equations give none down to 0.1 K with an assumed repulsion of μ* = 0.13, or even 0.10.", "The coupling makes the electrons 1 + λ = 1.26 times as heavy, and with that their heat capacity over the temperature is γ = 7.08 mJ/(mol K²) per formula unit. The bands alone give a plasma energy of E = 3.1 eV and a Fermi speed of v = 0.35 × 10⁶ m/s, in the mean over directions. With no isotropic transition, no gap, penetration depth or coherence length is given.", "The remaining notes are on the crystal's structure and ground state.", "A non-collinear magnetic order, of which none was calculated, is likely to be lower.", "In its magnetic order, a distortion shifts atoms by up to 0.01 Å, which is averaged out in the structure that is given."]}, "run_times": {"this_property": ["r²SCAN single point, 2 runs (10 atoms): 8 s (72 k-points) and 34 s (600 k-points) on 4 vCPUs (Intel Xeon).", "r²SCAN relaxation (10 atoms, 240 k-points, 6 steps): 10 s on 16 vCPUs (Intel Xeon).", "r²SCAN DFPT electron–phonon coupling with its ground state, Boltzmann resistivity and Eliashberg equations (10 atoms, 324 k-points, 12-point q-mesh, 6,144-point fine k- and q-mesh): 66 min on 60 vCPUs (Intel Xeon).", "Together these used 66 vCPU-hours."]}}